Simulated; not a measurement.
{"stack": "SiO₂ on Si(110)", "model": "The clean cell has 231 atoms and is 10.9 × 11.5 Å in the plane. It repeats 19 Å of Si and 12 Å of amorphous SiO₂, with no vacuum. In the plane the Si has r²SCAN's lattice constant (a = 5.444 Å). The film is one small, fully bonded network of about 2.3 g/cm³, which stands in for the glass. The channel's atoms with one, two and three bonds to O number 10, 1 and 0 at interface 1, and 10, 0 and 0 at interface 2. The cell is one of 48 networks that were annealed by switching bonds under a model of springs, with six H atoms on chosen sorts of site. The learned potential PET-MAD relaxed the lowest, and r²SCAN chose among eight for a low energy, a clean gap, a small field in the channel and a usual density. The cell was aged until 47 anneals and pushes with PET-MAD proposed nothing that r²SCAN put 0.01 eV lower. r²SCAN then relaxed its atoms and its period. A real interface has many local structures, and this is only one.", "method": "Plane-wave PAW DFT, with waves that fade out about a cutoff of 510 eV and end at 561, the one k-point (¼, ¼, ¼) and 0.01 eV of Gaussian smearing. The meta-GGA r²SCAN and the screened hybrid HSE06 each relaxed all the atoms, at a fixed lattice. A layer's band edges are calculated apart, in the same functional on a k-mesh, and lined up by the potential at its inner atoms. They are the bulk material's, and lack a thin layer's confinement, though a monolayer's are those of the lone sheet. A crystal's have r²SCAN's shift from spin–orbit coupling, which nothing else has, and a glass's lie in the tails of its bands. The edges of Si are its own crystal's, unstrained, over the whole zone and with r²SCAN's shift from spin–orbit coupling. The edges of amorphous SiO₂ are the mean highest filled and lowest empty levels of 6 bulk cells of about 110 atoms, less any on an atom that lacks a bond. They lie in its bands' tails, lack spin–orbit coupling, and in HSE06 scatter by 0.03 and 0.02 eV. Learned potentials quenched those cells, which were picked from more for a low energy and a wide gap, and DFT relaxed them.", "known_errors": "Against 36 measured valence offsets at insulators, HSE06 was 0.73 eV off on average (36% of their size), mostly too low. That missed our marks, but beat predicting no change between like cases. Against 21 measured barriers for electrons, counted from either edge of the channel, HSE06 was 0.62 eV off on average (19% of their size). That missed our marks, but beat predicting no change between like cases. Laboratories differ by over 1 eV on several of these pairs, and many samples have an interlayer that these stacks lack. This stack's HSE06 barrier for holes from Si into amorphous SiO₂, as a mean over its interfaces, is 0.91 eV (20%) under the median of 4 laboratories' measurements. This stack's HSE06 barrier for electrons from the valence edge of Si into amorphous SiO₂, as a mean over its interfaces, is 0.33 eV (8%) under the median of 2 laboratories' measurements. So small an interface with a glass has a dipole of its own: over the unstrained models of SiO₂ on Si(001), HSE06's barrier for holes runs from 3.4 to 4.1 eV, a range of 18%. G₀W₀'s edges aren't shown to be better than the hybrids'. It has no vertex terms or vibrations, its gap of Si is 1.41 eV, or 26% over the 1.12 measured at room temperature, and a start from r²SCAN made seven crystals' gaps 6 to 15% narrower.", "band_offsets": [{"at": "interface 1, Si(110) under SiO₂", "from": "Si", "into": "amorphous SiO₂", "barrier for holes, eV": {"HSE06": 3.53, "HISS": 4.01, "TASK": 3.29, "r²SCAN": 2.95}, "barrier for electrons, eV": {"HSE06": 2.81, "HISS": 3.12, "TASK": 4.2, "r²SCAN": 2.66}}, {"at": "interface 2, Si(110) under SiO₂", "from": "Si", "into": "amorphous SiO₂", "barrier for holes, eV": {"HSE06": 3.6, "HISS": 4.1, "TASK": 3.38, "r²SCAN": 3.02}, "barrier for electrons, eV": {"HSE06": 2.75, "HISS": 3.04, "TASK": 4.11, "r²SCAN": 2.58}}], "layers": [{"material": "Si", "heights_angstrom": [0.0, 18.9], "bulk_gap_eV": {"HSE06": 1.13, "HISS": 1.41, "TASK": 1.0, "r²SCAN": 0.76}, "the edges' shifts by G₀W₀ from HSE06, in the bulk crystal, eV": {"valence": -0.55, "conduction": -0.27}, "HSE06's slope of an electron's energy along z, eV/nm, by a fit that is drawn towards zero where the sites scatter": -0.03}, {"material": "amorphous SiO₂", "heights_angstrom": [18.9, 31.1], "bulk_gap_eV": {"HSE06": 7.47, "HISS": 8.54, "TASK": 8.5, "r²SCAN": 6.36}, "HSE06's slope of an electron's energy along z, eV/nm, by a fit that is drawn towards zero where the sites scatter": -0.02}], "this_cell's_own_gap_at_its_k_point_eV": {"HSE06": 1.87, "HISS": 2.16, "TASK": 1.78, "r²SCAN": 1.48}, "structure_in_HSE06": {"lattice_angstrom": [[10.889, 0.0, 0.0], [0.0, 11.549, 0.0], [-0.124, 0.835, 31.058]], "symbols": ["Si", "Si", "Si", "Si", "Si", "Si", "Si", "Si", "Si", "Si", "Si", "Si", "Si", "Si", "Si", "Si", "Si", "Si", "Si", "Si", "Si", "Si", "Si", "Si", "Si", "Si", "Si", "Si", "Si", "Si", "Si", "Si", "Si", "Si", "Si", "Si", "Si", "Si", "Si", "Si", "Si", "Si", "Si", "Si", "Si", "Si", "Si", "Si", "Si", "Si", "Si", "Si", "Si", "Si", "Si", "Si", "Si", "Si", "Si", "Si", "Si", "Si", "Si", "Si", "Si", "Si", "Si", "Si", "Si", "Si", "Si", "Si", "Si", "Si", "Si", "Si", "Si", "Si", "Si", "Si", "Si", "Si", "Si", "Si", "Si", "Si", "Si", "Si", "Si", "Si", "Si", "Si", "Si", "Si", "Si", "Si", "Si", "Si", "Si", "Si", "Si", "Si", "Si", "Si", "Si", "Si", "Si", "Si", "Si", "Si", "Si", "Si", "Si", "Si", "Si", "Si", "Si", "Si", "Si", "Si", "H", "Si", "H", "H", "H", "Si", "H", "O", "H", "Si", "Si", "Si", "Si", "Si", "Si", "Si", "Si", "Si", "Si", "Si", "Si", "Si", "Si", "Si", "Si", "Si", "Si", "Si", "Si", "Si", "Si", "Si", "Si", "Si", "Si", "Si", "Si", "Si", "Si", "O", "O", "O", "O", "O", "O", "O", "O", "O", "O", "O", "O", "O", "O", "O", "O", "O", "O", "O", "O", "O", "O", "O", "O", "O", "O", "O", "O", "O", "O", "O", "O", "O", "O", "O", "O", "O", "O", "O", "O", "O", "O", "O", "O", "O", "O", "O", "O", "O", "O", "O", "O", "O", "O", "O", "O", "O", "O", "O", "O", "O", "O", "O", "O", "O", "O", "O", "O", "O", "O", "O", "O"], "positions_angstrom": [[1.53, 4.09, 0.55], [6.68, 4.14, 0.87], [2.91, 2.2, 0.79], [1.51, 0.31, 0.64], [7.93, 2.16, 0.65], [6.63, 0.22, 0.85], [2.87, 6.05, 0.69], [2.73, 9.87, 0.74], [1.44, 7.9, 0.69], [7.96, 6.09, 0.65], [8.06, 9.93, 0.82], [6.69, 8.04, 0.87], [0.01, 0.3, 2.51], [4.06, 2.21, 2.81], [5.35, 0.25, 2.78], [9.51, 2.2, 2.45], [0.0, 7.96, 2.56], [4.07, 6.04, 2.71], [4.0, 9.88, 2.72], [5.38, 7.99, 2.79], [9.52, 6.04, 2.46], [9.54, 9.91, 2.63], [0.03, 4.12, 2.44], [5.41, 4.12, 2.8], [1.3, 0.28, 4.52], [6.82, 0.27, 4.59], [1.3, 7.96, 4.54], [6.83, 7.97, 4.61], [2.64, 2.21, 4.63], [2.65, 6.04, 4.56], [1.29, 4.13, 4.48], [8.19, 2.2, 4.46], [8.19, 6.04, 4.47], [6.84, 4.12, 4.61], [2.64, 9.9, 4.6], [8.18, 9.9, 4.56], [10.85, 4.13, 6.43], [4.06, 2.2, 6.5], [4.06, 6.04, 6.46], [5.43, 4.12, 6.5], [9.5, 2.2, 6.42], [9.5, 6.05, 6.43], [10.86, 0.27, 6.46], [5.43, 0.28, 6.48], [4.06, 9.9, 6.48], [9.51, 9.9, 6.49], [10.86, 7.97, 6.48], [5.43, 7.97, 6.5], [1.34, 4.12, 8.35], [6.78, 4.12, 8.41], [2.7, 2.2, 8.41], [1.35, 0.27, 8.38], [8.14, 2.2, 8.35], [6.78, 0.27, 8.4], [2.71, 6.05, 8.39], [2.71, 9.9, 8.41], [1.35, 7.97, 8.39], [8.13, 6.05, 8.36], [8.13, 9.9, 8.4], [6.77, 7.97, 8.42], [-0.02, 11.82, 10.3], [4.06, 2.2, 10.33], [5.42, 11.82, 10.32], [9.51, 2.2, 10.27], [-0.02, 7.97, 10.31], [4.06, 6.05, 10.31], [4.06, 9.9, 10.34], [5.42, 7.97, 10.35], [9.5, 6.05, 10.27], [9.51, 9.89, 10.31], [-0.03, 4.13, 10.27], [5.42, 4.12, 10.33], [1.33, 11.81, 12.23], [6.79, 11.81, 12.23], [1.34, 7.98, 12.25], [6.79, 7.98, 12.27], [2.68, 2.2, 12.23], [2.7, 6.05, 12.22], [1.33, 4.13, 12.2], [8.14, 2.19, 12.19], [8.15, 6.05, 12.2], [6.79, 4.13, 12.23], [2.7, 9.9, 12.27], [8.16, 9.89, 12.23], [-0.03, 4.12, 14.12], [4.07, 2.18, 14.11], [4.08, 6.07, 14.13], [5.41, 4.11, 14.14], [9.52, 2.19, 14.09], [9.5, 6.06, 14.11], [-0.02, 11.81, 14.15], [5.42, 11.82, 14.14], [4.04, 9.9, 14.21], [9.5, 9.89, 14.16], [-0.02, 7.97, 14.18], [5.42, 7.99, 14.2], [1.46, 4.1, 15.94], [6.79, 4.09, 16.04], [2.77, 2.16, 16.05], [1.33, 11.85, 16.09], [8.21, 2.2, 16.01], [6.79, 11.85, 16.05], [2.72, 6.07, 16.02], [2.67, 9.9, 16.16], [1.3, 7.97, 16.15], [8.07, 6.05, 15.97], [8.08, 9.9, 16.04], [6.7, 7.99, 16.19], [-0.05, 11.82, 18.02], [4.13, 2.18, 17.99], [5.46, 11.79, 17.99], [9.64, 2.33, 17.91], [10.67, 7.96, 17.99], [4.03, 5.97, 17.96], [3.99, 9.98, 18.15], [5.28, 7.94, 18.15], [9.5, 5.94, 17.79], [9.42, 9.97, 17.94], [0.18, 4.19, 17.84], [5.46, 4.1, 17.99], [3.23, 2.19, 19.18], [0.28, 7.92, 20.27], [9.85, 7.94, 20.93], [3.67, 9.87, -0.4], [5.71, 4.19, -0.26], [6.79, 10.89, 26.78], [6.68, 0.71, 26.27], [0.8, 10.05, 24.63], [0.39, 9.18, 24.62], [8.1, 7.26, 23.28], [3.6, 6.7, 25.53], [7.69, 0.82, 22.79], [8.81, 6.47, 26.09], [0.81, 7.03, 26.73], [4.81, 2.06, 29.71], [3.34, 3.68, 22.51], [7.96, 4.14, 19.69], [10.19, 2.28, 23.97], [7.23, 9.7, 24.19], [2.39, 10.27, 24.76], [6.07, 3.41, 23.37], [6.11, 8.18, 21.12], [8.94, 10.8, 28.9], [4.76, 7.99, 29.64], [7.46, 3.36, 28.8], [0.37, 9.18, 28.87], [4.08, 9.27, 27.07], [0.81, 4.46, 28.62], [9.47, 3.44, 26.75], [4.45, 8.34, 23.4], [2.66, 2.28, 27.73], [0.56, 12.11, 28.78], [7.41, 6.55, 28.8], [1.76, 10.67, 20.34], [7.43, 10.85, 20.24], [2.06, 0.97, 22.93], [1.9, 5.32, 20.2], [3.89, 3.79, 25.33], [8.72, 4.59, 22.71], [3.22, 9.29, 23.76], [8.6, 2.76, 19.12], [3.26, 2.68, 26.3], [8.42, 8.85, 23.44], [8.14, 2.8, 27.44], [4.1, 6.87, 24.0], [8.29, 4.13, 21.24], [2.67, 11.78, 24.24], [8.13, 7.03, 27.44], [3.87, 8.89, 28.63], [6.42, 11.7, 19.32], [4.63, 8.22, 21.79], [7.51, 10.87, 28.22], [4.0, 3.03, 30.72], [3.76, 7.0, 30.44], [6.98, 7.2, 22.09], [6.07, 7.67, 19.59], [8.08, 11.89, 21.29], [2.0, 6.96, 25.65], [6.38, 4.12, 19.37], [6.6, 2.0, 22.79], [0.89, 5.76, 27.69], [2.48, 4.51, 21.45], [9.94, 3.71, 23.24], [0.49, 8.5, 30.33], [7.38, 4.95, 28.73], [1.0, 4.34, 19.28], [1.02, 8.3, 27.7], [8.83, 10.88, 30.5], [1.05, 6.57, 20.76], [9.02, 1.26, 23.57], [0.68, 1.68, 23.42], [1.13, 10.6, 28.94], [8.54, 10.1, 19.34], [7.01, 11.15, 23.56], [2.19, 3.63, 28.5], [3.76, 1.49, 28.62], [0.86, 11.62, 19.38], [8.29, 6.98, 30.11], [9.7, 9.42, 28.53], [5.51, 8.98, 30.66], [10.11, 2.53, 25.57], [9.18, 6.15, 22.79], [4.36, 7.84, 26.37], [7.61, 9.93, 25.74], [8.59, 5.51, 19.1], [5.33, 3.27, 24.81], [6.67, 9.7, 21.08], [5.33, 10.26, 26.97], [2.93, 4.04, 24.05], [5.83, 8.91, 24.04], [1.39, 1.3, 27.6], [9.89, 12.02, 28.38], [10.49, 3.59, 27.99], [9.07, 4.88, 26.14], [2.89, 10.03, 26.29], [0.69, 1.32, 30.2], [5.9, 7.13, 28.88], [5.94, 2.84, 28.89], [5.52, 0.9, 30.57], [7.35, 4.38, 23.57], [0.58, 4.85, 30.17], [1.93, 11.46, 21.72], [3.06, 2.1, 22.36], [7.84, 6.84, 24.84], [10.29, 7.15, 25.94], [3.11, 5.91, 19.31], [3.12, 10.3, 19.53], [1.06, 9.27, 20.72], [4.93, 3.96, 22.34], [4.0, 5.23, 26.08], [8.31, 2.92, 30.12]]}, "run_times": ["r²SCAN relaxation (231 atoms): 48 s on 16 vCPUs (AMD EPYC).", "r²SCAN single point with a search for lower states in the DFT code (231 atoms): 91 s on 16 vCPUs (AMD EPYC).", "HSE06 relaxation (231 atoms): 241 s on 16 vCPUs (AMD EPYC).", "HSE06 single point with a search for lower states in the DFT code (231 atoms): 36 s on one H100.", "HISS single point with a search for lower states in the DFT code (231 atoms): 59 s on one H100.", "TASK single point with a search for lower states in the DFT code (231 atoms): 85 s on 16 vCPUs (AMD EPYC)."]}